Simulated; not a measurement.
{"film": "amorphous In–Ga oxide (In:Ga = 1:2)", "defect": "an oxygen vacancy", "series": "Oxygen vacancies in amorphous In–Ga oxide (In:Ga = 1:2), from site to site", "method": "Plane-wave PAW DFT in our DFT code, at the one k-point (¼, ¼, ¼) and at the film's own fixed lattice. r²SCAN found the structures, with the middle of a smooth cutoff at 330 eV in the searches and then at 540 eV. HSE06, DD-PBE0 and HISS are single points at those structures, at 510 eV. DD-PBE0 has 1/ε∞ = 0.284 of exact exchange, by the film's calculated ε∞, and HISS is a double range-separated hybrid. An even number of electrons was relaxed without spin, and then tested for a lower magnetic state in r²SCAN, but in the hybrids only at saddles with a narrow gap. \"HSE06, relaxed\" is no single point, but has each structure converged again in HSE06. At each charge DFT relaxed starting structures about the site, and for a full shell that stayed there a learned potential proposed more. The lowest form at the site was taken, which needn't be the lowest in the cell. Where hops were searched, it then settled, step by step, into any lower minimum that it reaches with its electrons kept, either over less than 0.2 eV or, if that minimum is no hop away, by a way no higher than its lowest hop. Values are for the settled form unless they say otherwise. A vacancy lies at that O site of the perfect film which is left over when all O are matched to those by the least movement, so it can move while trapped electrons stay on some of the same metals. An ionised one often settles at another site, and its main level then includes that move. Annealing, which wasn't done, would let an ionised one find lower sites and the glass close up further about it, and so raise its levels. A formation energy has the Fermi level at the conduction edge, counts O from ½O₂ and H from ½H₂ at rest, and has Kumagai and Oba's correction for a charge's images. A level (q/q′) is the Fermi level at which those charges tie. Levels are counted from the same method's conduction edge in the perfect cell, with its atoms at rest, so a negative one is in the gap and a positive one in the band. That edge is at Γ, from a 2×2×2 mesh. Electrons that spread over more than a quarter of the atoms are the band's, and give no value. Atoms' shares and charges, lengths and harmonic wavenumbers are r²SCAN's. A free energy adds the ideal gas and three modes for each atom that comes or goes, and no other change in the film's vibrations or edges. To see whether the glass itself had relaxed, each full shell's form was undone, with any missing O put back in the best of up to 25 holes. A form one hop away wasn't, and may include such a gain. It's the end of one of the lowest few hops, and others may end lower. In, Ga and Zn count as bonded to O within 2.65, 2.35 and 2.5 Å, and to H within 2.45, 2.2 and 2.25. A bond to O is broken or made if it passes that by 0.15 Å on both sides. Coordinates are in Å from the O, the vacant site, the H or the middle of two H.", "film's_making": "The film is modelled by 8 cubic, periodic and stoichiometric cells of 180 atoms, with no surface and no hydrogen of their own. A learned potential cooled each from a melt, at 10 K/ps from 1,900 to 700 K, at no pressure. r²SCAN relaxed the cells to zero pressure, though a cube keeps a shear stress of about 1 GPa, and aged them: it put a vacancy (neutral, and +2) or a proton at each O, or a hydride beside each metal atom, relaxed, undid that and relaxed again, and kept any form that was over 0.04 eV lower with no O–O or metal–metal bond. A wider search can still find lower ones. A sputtered or ALD film isn't made so, and its structure may differ.", "known_errors": "At 34 sites r²SCAN's search was repeated with twice the effort and another seed. Of their 60 forms, 49 kept their energy within 0.05 eV. Seven came out lower, by up to 0.4 eV (about 30% of r²SCAN's gap), and four higher, by up to 0.75. Forms in five compositions were relaxed again in cells eight times as large, in r²SCAN at the lower cutoff and with no new search. Some bare vacancies then gave their electrons to the band, and fell by 0.4 to 1.5 eV (30% of r²SCAN's gap or more), so the small cell can hold forms that a film wouldn't. They were all three neutral ones whose filled level lay within 0.3 eV of the conduction edge, three of 13 from there to 0.7, and seven of nine at +1 within 0.6, but none of 13 deeper forms. With electrons kept at the defect, 39 levels moved by 0.05 eV (root mean square; 4% of that gap), and 81 formation energies by 0.06, but 20 others, in which more than five atoms move over 0.5 Å, by 0.18 (15%). At the same structures, 16 r²SCAN levels differed in VASP by 0.04 eV, and 40 formation energies by 0.07 (root mean squares; 3 and 5% of the gap). From each method's conduction edge, 29 levels lay on average 0.57 eV higher in r²SCAN than in the RPA with G₀W₀'s edge, and 0.40 higher in HSE06 (19 and 14% of G₀W₀'s gap). DD-PBE0's and HISS's differed from the RPA's by 2 and 5% of it (root mean squares), though their gaps are 17% wider. Where the ionised vacancy barely stays at its site, how far it settles depends on the search. ", "lab_check": "We found no measured thermodynamic level or formation energy of this defect in an amorphous film, so those and their trends with composition are unchecked. In crystalline ZnO, each method makes the vacancy deep, with no stable +1 charge, as is observed. Its filled level's depth there was 32% (1.0 eV) less than its absorption peak's energy in HSE06, which misses our bar of 0.8 eV, and 9 to 11% less in DD-PBE0 and HISS. With no bar set, 53 neutral vacancies' filled levels in amorphous InGaZnO₄ were compared with the mean optical depths of states in two sorts of transistor, which were put down to vacancies only by comparison with DFT. On average HSE06's were 17 and 31% too shallow, DD-PBE0's 36 and 13% too deep, and HISS's within 15%. HSE06's gap of amorphous InGaZnO₄ is 21% under measured ones, and DD-PBE0's and HISS's are 8 to 9% over.", "cell": {"atoms": "In24 Ga48 O108", "side_Å": 13.07, "film's_density_g/cm³": 5.82}, "site": "cell 6, site 169 (Ga3), an O that was chosen at random, apart from its cell's others", "that_O_in_the_perfect_film": {"its_metals_(and_how_many_O_each_has)": "Ga at 1.84 Å (4 O), Ga at 1.87 Å (5 O), Ga at 1.89 Å (6 O)", "Bader_charge_e": -1.3, "electron's_potential_energy_over_the_mean_at_O_eV": 0.43, "atoms_within_3.5_Å_xyz": "O 0.00 0.00 0.00; Ga -0.18 1.14 -1.44; Ga -0.13 -0.04 1.86; Ga 1.85 -0.29 -0.23; O 1.47 -1.28 1.57; O 1.64 0.86 -1.88; O -0.57 2.61 -0.35; O 1.10 -2.10 -1.34; O -1.88 0.57 1.94; O -1.43 -2.35 0.59; O 2.33 1.51 0.50; O -1.38 -1.35 -2.34; In 0.56 -3.05 0.53; O 0.89 1.21 2.90; Ga -2.27 -2.28 -1.07; O -1.25 1.45 -2.83"}, "cell's_gap_eV": {"r²SCAN": 1.98, "HSE06": 3.03, "DD-PBE0": 4.06, "HISS": 4.0, "HSE06, relaxed": 3.09}, "calculated_static_permittivity_in_the_correction": 12.8, "charges": [{"charge": "+2", "starting_structures": "27, of which 1 went to another place or bonding", "film's_change": {"furthest_move": "O by 1.18 Å", "move_over_0.5_Å": "10 O, 2 In and 2 Ga", "bonds_broken": "4 In–O and 3 Ga–O", "bonds_made": "4 In–O and 3 Ga–O"}, "atoms_within_3.5_Å_xyz": "O -0.25 1.62 0.17; O 0.92 -0.96 1.02; Ga -0.43 0.73 -1.49; Ga -0.20 0.35 1.71; Ga 2.05 -0.15 -0.14; O 1.38 0.45 -1.77; O -1.55 -0.71 -1.95; O -1.99 0.44 1.86; O -1.47 -2.38 0.58; O 2.45 1.61 0.47; O 0.93 -2.42 -1.51; In 0.47 -3.12 0.40; Ga 0.97 3.07 0.07; O 0.96 1.25 2.90; Ga -2.32 -2.15 -1.06; O -1.33 1.96 -2.47", "formation_energy_eV": {"r²SCAN": 2.99, "HSE06": 3.15, "DD-PBE0": 4.05, "HISS": 4.1, "HSE06, relaxed": 3.21}, "of_which_the_images'_correction_in_r²SCAN_eV": 0.4}, {"charge": "+1", "starting_structures": "5, of which 4 gave electrons to the conduction band", "trapped_electrons": {"of_the_highest_filled_level": "Ga with 3 O has 24% (and gains 0.43 e), Ga with 4 O has 16% (and gains 0.32 e)", "closest_of_those_metals": "Ga–Ga at 2.73 Å, against 2.76 in the perfect film"}, "film's_change": {"furthest_move": "O by 0.96 Å", "move_over_0.5_Å": "1 O and 1 In", "bonds_broken": "1 In–O and 1 Ga–O", "bonds_made": "1 In–O"}, "trapped_electrons'_Kohn–Sham_level_eV": {"r²SCAN": -1.12, "HSE06": -1.77, "DD-PBE0": -2.73, "HISS": -2.48, "HSE06, relaxed": -1.76}, "formation_energy_eV": {"r²SCAN": 4.43, "HSE06": 4.47, "DD-PBE0": 4.96, "HISS": 5.16, "HSE06, relaxed": 4.48}, "of_which_the_images'_correction_in_r²SCAN_eV": 0.14}, {"charge": "0", "starting_structures": "34, of which 10 gave electrons to the conduction band", "trapped_electrons": {"of_the_highest_filled_level": "Ga with 3 O has 20% (and gains 0.66 e), Ga with 3 O has 19% (and gains 0.57 e)", "closest_of_those_metals": "Ga–Ga at 2.41 Å, against 2.76 in the perfect film"}, "film's_change": {"furthest_move": "O by 1.17 Å", "move_over_0.5_Å": "1 O and 1 In", "bonds_broken": "1 In–O and 1 Ga–O", "bonds_made": "2 In–O"}, "atoms_within_3.5_Å_xyz": "Ga 1.47 -0.46 -0.42; Ga 0.13 1.12 -1.66; O 1.14 -1.18 1.33; Ga -0.15 -0.13 2.11; O -1.82 0.47 1.79; O -0.42 2.54 -0.51; O 0.97 -2.23 -1.31; O 2.16 1.71 0.43; O -1.44 -2.33 0.54; O -1.38 -1.36 -2.35; In 0.50 -3.21 0.62; O 0.95 1.12 2.99; Ga -2.27 -2.31 -1.11; O 3.31 -0.77 -0.74; O -1.11 1.44 -2.96", "trapped_electrons'_Kohn–Sham_level_eV": {"r²SCAN": -1.18, "HSE06": -1.88, "DD-PBE0": -2.82, "HISS": -2.55, "HSE06, relaxed": -1.87}, "formation_energy_eV": {"r²SCAN": 3.73, "HSE06": 3.5, "DD-PBE0": 3.55, "HISS": 3.78, "HSE06, relaxed": 3.49}}], "level_(+2/0)_from_the_conduction_edge_eV": {"r²SCAN": 0.37, "HSE06": 0.18, "DD-PBE0": -0.25, "HISS": -0.16, "HSE06, relaxed": 0.14}, "stable_charge_at_the_conduction_edge,_before_any_hop": {"r²SCAN": "+2", "HSE06": "+2", "DD-PBE0": "0", "HISS": "0", "HSE06, relaxed": "+2"}, "those_methods_agree_on_it": false, "levels_with_every_charge_at_the_chosen_site_eV": {"(+2/+1)": {"r²SCAN": 1.44, "HSE06": 1.33, "DD-PBE0": 0.91, "HISS": 1.06, "HSE06, relaxed": 1.27}, "(+1/0)": {"r²SCAN": -0.7, "HSE06": -0.97, "DD-PBE0": -1.42, "HISS": -1.39, "HSE06, relaxed": -0.99}}, "correlation_energy_U_there,_the_second_electron's_level_less_the_first's_eV": {"r²SCAN": -2.14, "HSE06": -2.29, "DD-PBE0": -2.32, "HISS": -2.44, "HSE06, relaxed": -2.27}, "notes": ["At charge +2, it settled further once its search was pooled with another in this cell.", "At charge +2, the film doesn't go back once the defect is undone, but in r²SCAN stays 0.16 eV over where it began.", "At charge 0, the film doesn't go back once the defect is undone, but in r²SCAN stays 0.32 eV over where it began."], "note_on_the_runs": "A run of rough relaxations has up to four, with the time of all and the steps of the longest.", "run_times": ["rough r²SCAN relaxations of a search, in our DFT code, 50 runs (179 to 180 atoms): 87 to 1,784 s each on 4 vCPUs (AMD EPYC, AMD EPYC 9755, Intel Xeon).", "relaxations with a learned potential, and not DFT, 2 runs (179 atoms): 6 to 10 s each on one shared H100.", "r²SCAN relaxation and single point, in our DFT code, 6 runs (179 to 180 atoms): 172 to 2,123 s each on 8 vCPUs (AMD EPYC, AMD EPYC 9755, Intel Xeon).", "single points in HSE06, DD-PBE0, HISS, with the search for lower states, in our DFT code, 3 runs (179 atoms): 41 to 205 s each on one H100.", "HSE06 relaxation and single point, in our DFT code, 4 runs (179 to 180 atoms): 26 to 79 s each on one H100.", "the molecule O₂ in each method, in our DFT code (2 atoms): 44 s on one H200.", "r²SCAN force constants by finite differences, in our DFT code (180 atoms): 198 s on 8 vCPUs (AMD EPYC).", "single points in HSE06, DD-PBE0, HISS, with the search for lower states, in our DFT code (180 atoms): 1,153 s on 16 vCPUs (Intel Xeon).", "single points in r²SCAN, HSE06, DD-PBE0, HISS, with the search for lower states, in our DFT code (180 atoms): 3,346 s on 32 vCPUs (AMD EPYC).", "single points in HSE06, with the search for lower states, in our DFT code (180 atoms): 42 s on one H100."]}